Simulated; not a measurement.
{"formula": "Ba2AgBi2", "space_group": "C2/m", "property": "optical response and colour of a metal", "method": {"name": "r²SCAN+rVV10", "program": "dft", "known_error": "In our tests on 21 metals, its reflectance near 633 nm missed the measured one by 4 percentage points in the median, but by 19 to 28 in copper, TiN and AuAl₂, and in an earlier test by 38 in VN."}, "notes": ["The spectrum is that of independent particles, without local fields or spin–orbit coupling. The free electrons' damping isn't calculated, but taken as 0.1 eV. The transitions between bands are smeared by 0.1 eV, and their lifetimes, which would smooth peaks and dips, are left out.", "A reflectance is a flat surface's at normal incidence, and the colour is that of its mirror reflection in daylight. They and ε are means over polarisations. The film is free-standing and has that mean ε, and the sunlight is AM1.5G. The sphere is far smaller than the wavelength, and a value for a range is a mean over photon energy. The dip is the lowest clear local minimum from 390 to 750 nm, and its place is only rough.", "r²SCAN+rVV10 puts the filled d bands of Ag too high, so any transitions from them begin too low, in a true metal by some tenths of an eV."], "caution": "Some of these results are doubtful; see the notes after them.", "structure": {"cell": {"a": 12.767, "b": 4.896, "c": 12.605, "beta": 112.25}, "sites": [["Ba", "4i", 0.0764, 0, 0.4026], ["Ba", "4i", 0.3124, 0, 0.8527], ["Ag", "4i", 0.4156, 0, 0.184], ["Bi", "4i", 0.0587, 0, 0.9157], ["Bi", "4i", 0.3359, 0, 0.3633]], "relaxed_in": "r²SCAN+rVV10", "starting_structure": "a calculated one from the Alexandria database"}, "values": {"unscreened_plasma_energy_of_free_electrons_eV": null, "polarisation_of_plasmon_and_onset": "none, as they are those of the mean ε", "lowest_plasmon_eV": null, "interband_onset_eV": null, "reflectance_percent": {"450 nm": 41, "550 nm": 45, "633 nm": 46, "650 nm": 45}, "permittivity_at_633_nm": {"ε1": 9.9, "ε2": 18}, "dip_in_reflectance": {"wavelength_nm": 390, "reflectance_percent": 37}, "interband_ε2": {"0.5 eV": 2.5, "0.75 eV": 3.0, "1 eV": 5.7, "1.25 eV": 8.7, "1.5 eV": 13, "2 eV": 17, "3 eV": 10, "5 eV": 5.6}, "colour_CIELAB": {"L*": 73, "a*": -1, "b*": 4, "C*": 4}, "sunlight_absorbed_by_an_opaque_piece_percent": 58, "daylight_through_a_10_nm_film_percent": 28, "width_of_hyperbolic_range_eV": 0.0, "absorption_of_a_small_sphere_in_water_um2_per_um3": {"400 to 700 nm": 14, "700 to 1350 nm": 2.7}, "mean_interband_ε2_from_800_to_2500_nm": 6.6}, "ground_state": {"method": "r²SCAN+rVV10", "program": "dft", "energy_above_hull_meV_per_atom": 62, "magnetic_order": "none"}, "notes_on_the_results": {"notes": ["In this method it is a semimetal, whose few free carriers depend on how the Fermi level is smeared. Their plasma energy comes out about 0.8 eV (1.1 along b, 0.8 at 22° from c and 0.4 at 44° from a), which is too rough to count as a value, and the plasmon gets none either.", "Up to 8 eV, the mean ε₂ of the transitions between bands has a local peak of 18 at 2.0 eV. It is already over 1 at 0.3 eV, the lowest energy that is looked at, so no onset is given.", "At 633 nm, by axis, ε is 9.0 + 14i at 51° from c, 10 + 14i along b and 11 + 25i at 28° from a. Depending on the polarisation, the reflectance runs from 41 to 54%, a contrast of 13 points.", "The absorption of a small sphere of it in water has no strong, clear peak between 0.5 and 5 eV, but rises to 90 μm² per μm³ by 5 eV. The sphere's plasmon needs ε₁ near −3.5 and a small ε₂.", "From 3.54 eV to 4.74 eV, ε₁ is negative for one polarisation and positive for another, and that is the widest of several such stretches. But to count as hyperbolic it has to be larger in size than ε₂ in both, and no such range is 0.05 eV wide. Within that stretch it comes nearest at 3.83 eV, where ε is −3.9 + 9.6i at 25° from c and 4.0 + 9.8i at 48° from a.", "The remaining notes are on the crystal's structure and ground state.", "Spin–orbit coupling takes the ground state's density of states at the Fermi level from 0.05 to 0.08 per eV per atom."]}, "run_times": {"this_property": ["r²SCAN+rVV10 single point with independent-particle optics (10 atoms, 180 k-points, 187 bands, k·p interpolation between the k-points): 72 s on 16 vCPUs (AMD EPYC)."]}}